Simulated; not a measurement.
{"formula": "Y2ScAu2", "space_group": "P4/mbm", "property": "relaxed structure and formation energy", "method": {"name": "r²SCAN", "program": "our DFT code", "known_error": "On alloys and other crystals with few anions or none in our tests, it missed measured formation enthalpies by 0.05 eV per atom and volumes by 1.5% on average. Its competing phases and elements may have used any of our builds. Put on one zero, their energies agreed within 0.13 meV per atom in nine of ten, but about one magnetic run in fifty ended in another state."}, "notes": ["A learned potential took the relaxation's first steps, and DFT finished it. No distortion of lower symmetry was looked for, except any that an order of spins or orbitals brings, so the crystal may be unstable against one.", "The values with spin–orbit coupling rest on a further run, with no atom moved and the spins started along c. All the others leave it out. In our tests on six compounds, our DFT code and VASP differed by 0.01 eV per atom on average in the coupling's effect on the formation energy.", "The hull is built from a list of measured and predicted phases of these elements, in the same method. Most of those were relaxed by a learned potential and then loosely by DFT, which in a few left the potential's cell as it was.", "In our tests the cohesive energies of 22 transition metals missed by 0.4 eV per atom on average, and a compound carries its elements' errors in proportion.", "The states at the Fermi level are averaged over about 0.1 eV.", "The formation energy is relative to hcp Y (ferromagnetic in r²SCAN, unlike the real metal; the moments lower that metal by about 40 meV per Y atom), hcp Sc (ferromagnetic in r²SCAN, unlike the real metal; the moments lower that metal by about 40 meV per Sc atom) and fcc Au.", "Our list of phases has no other structure of this formula, so none was compared.", "r²SCAN can give a metal moments that are too large, or that the real one lacks, and can choose the wrong order."], "caution": "Some of these results are doubtful; see the notes after them.", "structure": {"cell": {"a": 7.94, "c": 3.827}, "sites": [["Y", "4g", 0.1638, 0.6638, 0], ["Sc", "2b", 0, 0, 0.5], ["Au", "4h", 0.3647, 0.8647, 0.5]], "relaxed_in": "r²SCAN", "before_relaxation": {"source": "a calculated one from the Alexandria database", "space_group": "P4/mbm", "cell": {"a": 8.041, "c": 3.769}, "sites": [["Y", "4g", 0.1651, 0.6651, 0], ["Sc", "2b", 0, 0, 0.5], ["Au", "4h", 0.3651, 0.8651, 0.5]]}}, "values": {"formation_energy_eV_per_atom": -0.744, "energy_above_hull_meV_per_atom": 79, "cohesive_energy_eV_per_atom": 4.57, "band_gap_eV": 0.0, "states_at_fermi_level_per_eV_per_atom": 1.04, "unenhanced_sommerfeld_coefficient_mJ_per_K2_per_mol_of_atoms": 2.45, "density_g_per_cm3": 8.49, "volume_Å3_per_atom": 24.13, "magnetic_order": "ferromagnetic", "kind_of_order_is_decided_in_this_method": true, "net_moment_μB_per_formula_unit": 1.44, "formation_energy_with_spin_orbit_eV_per_atom": -0.784, "band_gap_with_spin_orbit_eV": 0.0, "states_at_fermi_level_with_spin_orbit_per_eV_per_atom": 1.23, "dimensions_of_bonding": 3, "is_polar": false, "nearest_neighbours_Å": {"Y–Au": 2.96, "Sc–Au": 3.09}, "neighbours": {"Y": "6 Au (2 at 2.96 and 4 at 3.06 Å), 4 Sc at 3.53 Å and 1 Y at 3.68 Å", "Sc": "4 Au at 3.09 Å, 8 Y at 3.53 Å and 2 Sc at 3.83 Å", "Au": "6 Y (2 at 2.96 and 4 at 3.06 Å), 1 Au at 3.04 Å and 2 Sc at 3.09 Å"}, "lowest_mixture_of_other_formulas": [{"formula": "YScAu", "space_group": "Pnma", "share_of_atoms": 0.6, "formation_energy_eV_per_atom": -0.734, "structure_is_by_analogy": true}, {"formula": "YAu", "space_group": "Cmcm", "share_of_atoms": 0.4, "formation_energy_eV_per_atom": -0.957, "structure_is_from": "the Materials Project"}], "energy_above_that_mixture_meV_per_atom": 79}, "notes_on_the_results": {"notes": ["Spin–orbit coupling's change in the states at the Fermi level is so large that it may come from a sharp peak in the density of states, and is then unreliable."]}, "run_times": {"relaxation_and_ground_state": ["The learned potential PET-MAD, first guess at the structure, which DFT may not use (10 atoms): 13 s on 4 vCPUs (AMD EPYC).", "Our DFT code, r²SCAN single point, 6 runs (10 atoms): from 18 s (160 k-points, light settings) to 45 s (160 k-points, spin-polarised, light settings) on 4 vCPUs (Intel Xeon), summing to 3.3 min.", "Our DFT code, r²SCAN single point, 5 runs (spin-polarised): from 13 s (10 atoms, 448 k-points) to 84 s (40 atoms, 40 k-points, light settings) on 16 vCPUs, summing to 2.7 min.", "Our DFT code, r²SCAN relaxation, 6 runs: from 6 s (10 atoms, 160 k-points, 5 steps) to 6.9 min (40 atoms, 112 k-points, spin-polarised, 2 steps) on 16 vCPUs (AMD EPYC), summing to 19 min.", "Our DFT code, r²SCAN single point (10 atoms, 160 k-points, spin-polarised, light settings): 3.6 min on 4 vCPUs (Intel Xeon).", "Our DFT code, r²SCAN single point, 2 runs (20 atoms, spin-polarised, light settings): 23 s (96 k-points) and 78 s (90 k-points) on 16 vCPUs (AMD EPYC).", "Our DFT code, r²SCAN relaxation (20 atoms, 5×5×5 k-mesh, spin-polarised, 9 steps): 5.0 min on 16 vCPUs (AMD EPYC).", "Our DFT code, r²SCAN relaxation (40 atoms, 40 k-points, spin-polarised, 4 steps): 83 min on 32 vCPUs (Intel Xeon).", "Our DFT code, r²SCAN relaxation, with its SCF unconverged (40 atoms, 40 k-points, spin-polarised): 6.2 min on 16 vCPUs (AMD EPYC).", "Our DFT code, r²SCAN single point with band energies (10 atoms, 448 k-points, bands at 118 k-points, spin-polarised): 34 s on 16 vCPUs (Intel Xeon).", "Our DFT code, r²SCAN single point with density of states (10 atoms, 108 k-points, 864-point k-mesh for the density of states, spin-polarised): 16 s on 16 vCPUs (AMD EPYC).", "Our DFT code, r²SCAN+SOC single point with density of states (10 atoms, 108 k-points, 864-point k-mesh for the density of states): 34 s on 16 vCPUs (AMD EPYC).", "Together these used 54 vCPU-hours."]}}